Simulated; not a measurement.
{"series": "A film of polar (Pca2₁) Hf₀.₅Zr₀.₅O₂ (001), 8 cation planes thick, at the polar bulk's lattice, between two like electrodes, with 1 O removed for each outermost cation at the top face", "what_changes": "both electrodes", "about": "These values are gathered from the members' own records, and the series may have further members that aren't given here. A pair of members is compared in the methods that have both. The methods disagree on it if two put it in opposite orders, each by more than any stated margin, and it's otherwise too close to tell if one is within that margin. Signs are counted likewise. A percentage is null where the mean size is within the margin. Agreement between methods doesn't show that they're right.", "quantities": [{"quantity": "the electron barrier at the top electrode, with the polarisation pointing towards it, with HSE06's band edges, in eV", "methods_and_checks": ["Each is a shorted, periodic stack at 0 K, relaxed in r²SCAN+rVV10 in VASP from one domain, with interfaces that the learned potential PET-MAD proposed. The other methods are single points on that structure. The electrodes are strained onto the film, by amounts and in cells that can differ between members. An alloy is one ordered arrangement. A stack with an electrode of pure Fe, Co or Ni has collinear spin, and any other has no spin, even if it's magnetic. A barrier is the distance from the Fermi level to the film's band edge, extrapolated to its outermost cations along the straight line of the electrostatic potential at its middle's atoms, whose slope is the field. In a polar (001) fluorite that line is fitted with a tail from each face, which falls to 31% a plane, so its field is the one that the middle would have without the faces' distortions. The values with HSE06's edges are r²SCAN+rVV10's, moved by HSE06's shift of the edge in the film's bulk, so for one bulk their changes are r²SCAN+rVV10's own. These ideal interfaces miss our marks against measured ones, which are rough, oxidised and full of defects. Our 52 barriers with HSE06's edges are a mean of 0.6 eV (28%) off, counting three that we couldn't calculate as wholly wrong, and their changes between electrodes 0.47 eV (94%), with 71% of signs right. In GaN the Fermi level always came out too near the valence band, by up to 1.2 eV. In our own tests, HSE06 in the whole stack differed from its edges alone by a mean of 0.15 eV, and by up to 0.7 (25%). An electrode twice as thick moved two stacks' barriers by up to 0.07 eV (3%), and Quantum ESPRESSO matched VASP's PBEsol barriers to a mean of 0.01 eV (under 1%). Faces of nearly the same energy can have very different barriers, and the search can miss a lower one. Between HfO₂, Hf₀.₅Zr₀.₅O₂ and ZrO₂ on one electrode, beyond the usual shift between those films, 30% of the barriers differed by over 0.25 eV (14% of their mean), and the worst by 2.5 eV, which can reverse the change on switching. So such a difference may come from the face that was found, and not from the film or electrode."], "members": [{"member": "Mo(110)", "note": "Its cell has 79 Å², with an electrode strained by up to 3%. The film is reconstructed at the face that the polarisation points towards, which can move a barrier by several tenths of an eV.", "HSE06's edges on r²SCAN+rVV10's line-up": 0.88}, {"member": "N-ended TiN(111)", "note": "Its cell has 79 Å², with an electrode strained by up to 1%. The film is reconstructed at the face that the polarisation points towards, which can move a barrier by several tenths of an eV. It has doubts on a distorted electrode.", "HSE06's edges on r²SCAN+rVV10's line-up": 0.98}, {"member": "O-ended RuO₂(100)", "note": "Its cell has 79 Å², with an electrode strained by up to 4%. The film is reconstructed at both faces, which can move a barrier by several tenths of an eV. It has doubts on a distorted electrode and spin.", "HSE06's edges on r²SCAN+rVV10's line-up": 2.79}, {"member": "RuAl(110)", "note": "Its cell has 79 Å², with an electrode strained by up to 3%. The film is reconstructed at the face that the polarisation points towards, which can move a barrier by several tenths of an eV. It has doubts on a band edge that may pin a lower method.", "HSE06's edges on r²SCAN+rVV10's line-up": 0.77}, {"member": "Si-ended CoSi₂(001)", "note": "Its cell has 26 Å², with an electrode strained by up to 5%. The film is reconstructed at the face that the polarisation points towards, which can move a barrier by several tenths of an eV. It has doubts on a barrier that electrons in the film probably pin.", "HSE06's edges on r²SCAN+rVV10's line-up": 0.84}, {"member": "Ta-ended TaN(111)", "note": "Its cell has 79 Å², with an electrode strained by up to 3%. The film is reconstructed at the face that the polarisation points towards, which can move a barrier by several tenths of an eV. It has doubts on a distorted electrode.", "HSE06's edges on r²SCAN+rVV10's line-up": 0.92}, {"member": "Ti-ended TiN(111)", "note": "Its cell has 79 Å², with an electrode strained by up to 1%. The film is reconstructed at the face that the polarisation points towards, which can move a barrier by several tenths of an eV. It has doubts on spin, carriers that may spill into the film in r²SCAN+rVV10 and a barrier that electrons in the film probably pin.", "HSE06's edges on r²SCAN+rVV10's line-up": 0.54}, {"member": "W(110)", "note": "Its cell has 79 Å², with an electrode strained by up to 2%. The film is reconstructed at the face that the polarisation points towards, which can move a barrier by several tenths of an eV.", "HSE06's edges on r²SCAN+rVV10's line-up": 0.92}]}, {"quantity": "the electron barrier at the top electrode, with the polarisation pointing towards it, in eV", "methods_and_checks": ["Each is a shorted, periodic stack at 0 K, relaxed in r²SCAN+rVV10 in VASP from one domain, with interfaces that the learned potential PET-MAD proposed. The other methods are single points on that structure. The electrodes are strained onto the film, by amounts and in cells that can differ between members. An alloy is one ordered arrangement. A stack with an electrode of pure Fe, Co or Ni has collinear spin, and any other has no spin, even if it's magnetic. A barrier is the distance from the Fermi level to the film's band edge, extrapolated to its outermost cations along the straight line of the electrostatic potential at its middle's atoms, whose slope is the field. In a polar (001) fluorite that line is fitted with a tail from each face, which falls to 31% a plane, so its field is the one that the middle would have without the faces' distortions. These ideal interfaces miss our marks against measured ones, which are rough, oxidised and full of defects. Our 52 barriers with HSE06's edges are a mean of 0.6 eV (28%) off, counting three that we couldn't calculate as wholly wrong, and their changes between electrodes 0.47 eV (94%), with 71% of signs right. In GaN the Fermi level always came out too near the valence band, by up to 1.2 eV. In our own tests, HSE06 in the whole stack differed from its edges alone by a mean of 0.15 eV, and by up to 0.7 (25%). An electrode twice as thick moved two stacks' barriers by up to 0.07 eV (3%), and Quantum ESPRESSO matched VASP's PBEsol barriers to a mean of 0.01 eV (under 1%). Faces of nearly the same energy can have very different barriers, and the search can miss a lower one. Between HfO₂, Hf₀.₅Zr₀.₅O₂ and ZrO₂ on one electrode, beyond the usual shift between those films, 30% of the barriers differed by over 0.25 eV (14% of their mean), and the worst by 2.5 eV, which can reverse the change on switching. So such a difference may come from the face that was found, and not from the film or electrode."], "members": [{"member": "Mo(110)", "note": "Its cell has 79 Å², with an electrode strained by up to 3%. The film is reconstructed at the face that the polarisation points towards, which can move a barrier by several tenths of an eV.", "r²SCAN+rVV10": 0.45, "PBEsol": 0.38, "TASK": 0.55}, {"member": "N-ended TiN(111)", "note": "Its cell has 79 Å², with an electrode strained by up to 1%. The film is reconstructed at the face that the polarisation points towards, which can move a barrier by several tenths of an eV. It has doubts on a distorted electrode.", "r²SCAN+rVV10": 0.56, "PBEsol": 0.5, "LDA": 0.47, "RPBE": 0.52, "TASK": 0.74}, {"member": "O-ended RuO₂(100)", "note": "Its cell has 79 Å², with an electrode strained by up to 4%. The film is reconstructed at both faces, which can move a barrier by several tenths of an eV. It has doubts on a distorted electrode and spin.", "r²SCAN+rVV10": 2.36, "PBEsol": 2.04, "LDA": 2.0, "RPBE": 2.15, "TASK": 2.78}, {"member": "RuAl(110)", "note": "Its cell has 79 Å², with an electrode strained by up to 3%. The film is reconstructed at the face that the polarisation points towards, which can move a barrier by several tenths of an eV. It has doubts on a band edge that may pin a lower method.", "r²SCAN+rVV10": 0.34, "PBEsol": 0.27, "LDA": 0.25, "RPBE": 0.29, "TASK": 0.47}, {"member": "Si-ended CoSi₂(001)", "note": "Its cell has 26 Å², with an electrode strained by up to 5%. The film is reconstructed at the face that the polarisation points towards, which can move a barrier by several tenths of an eV. It has doubts on a barrier that electrons in the film probably pin.", "r²SCAN+rVV10": 0.42, "LDA": 0.36, "TASK": 0.43}, {"member": "Ta-ended TaN(111)", "note": "Its cell has 79 Å², with an electrode strained by up to 3%. The film is reconstructed at the face that the polarisation points towards, which can move a barrier by several tenths of an eV. It has doubts on a distorted electrode.", "r²SCAN+rVV10": 0.5, "PBEsol": 0.43, "LDA": 0.4, "RPBE": 0.44, "TASK": 0.6}, {"member": "Ti-ended TiN(111)", "note": "Its cell has 79 Å², with an electrode strained by up to 1%. The film is reconstructed at the face that the polarisation points towards, which can move a barrier by several tenths of an eV. It has doubts on spin, carriers that may spill into the film in r²SCAN+rVV10 and a barrier that electrons in the film probably pin.", "r²SCAN+rVV10": 0.12, "PBEsol": 0.15, "LDA": 0.16, "RPBE": 0.1, "TASK": -0.05}, {"member": "W(110)", "note": "Its cell has 79 Å², with an electrode strained by up to 2%. The film is reconstructed at the face that the polarisation points towards, which can move a barrier by several tenths of an eV.", "r²SCAN+rVV10": 0.5, "PBEsol": 0.4, "LDA": 0.37, "RPBE": 0.43, "TASK": 0.62}]}, {"quantity": "the electron barrier at the top electrode, with the polarisation pointing away from it, with HSE06's band edges, in eV", "methods_and_checks": ["Each is a shorted, periodic stack at 0 K, relaxed in r²SCAN+rVV10 in VASP from one domain, with interfaces that the learned potential PET-MAD proposed. The other methods are single points on that structure. The electrodes are strained onto the film, by amounts and in cells that can differ between members. An alloy is one ordered arrangement. A stack with an electrode of pure Fe, Co or Ni has collinear spin, and any other has no spin, even if it's magnetic. A barrier is the distance from the Fermi level to the film's band edge, extrapolated to its outermost cations along the straight line of the electrostatic potential at its middle's atoms, whose slope is the field. In a polar (001) fluorite that line is fitted with a tail from each face, which falls to 31% a plane, so its field is the one that the middle would have without the faces' distortions. The values with HSE06's edges are r²SCAN+rVV10's, moved by HSE06's shift of the edge in the film's bulk, so for one bulk their changes are r²SCAN+rVV10's own. These ideal interfaces miss our marks against measured ones, which are rough, oxidised and full of defects. Our 52 barriers with HSE06's edges are a mean of 0.6 eV (28%) off, counting three that we couldn't calculate as wholly wrong, and their changes between electrodes 0.47 eV (94%), with 71% of signs right. In GaN the Fermi level always came out too near the valence band, by up to 1.2 eV. In our own tests, HSE06 in the whole stack differed from its edges alone by a mean of 0.15 eV, and by up to 0.7 (25%). An electrode twice as thick moved two stacks' barriers by up to 0.07 eV (3%), and Quantum ESPRESSO matched VASP's PBEsol barriers to a mean of 0.01 eV (under 1%). Faces of nearly the same energy can have very different barriers, and the search can miss a lower one. Between HfO₂, Hf₀.₅Zr₀.₅O₂ and ZrO₂ on one electrode, beyond the usual shift between those films, 30% of the barriers differed by over 0.25 eV (14% of their mean), and the worst by 2.5 eV, which can reverse the change on switching. So such a difference may come from the face that was found, and not from the film or electrode."], "members": [{"member": "Mo(110)", "note": "Its cell has 79 Å², with an electrode strained by up to 3%. The film is reconstructed at the face that the polarisation points towards, which can move a barrier by several tenths of an eV.", "HSE06's edges on r²SCAN+rVV10's line-up": 1.75}, {"member": "N-ended TiN(111)", "note": "Its cell has 79 Å², with an electrode strained by up to 1%. The film is reconstructed at the face that the polarisation points towards, which can move a barrier by several tenths of an eV. It has doubts on a distorted electrode.", "HSE06's edges on r²SCAN+rVV10's line-up": 2.67}, {"member": "O-ended IrO₂(100)", "note": "Its cell has 79 Å², with an electrode strained by up to 5%. Polarised upwards: Its middle stays polar on the whole, but some of its inner layers became tetragonal or distorted. The film is reconstructed at both faces, which can move a barrier by several tenths of an eV. It has doubts on a distorted electrode.", "HSE06's edges on r²SCAN+rVV10's line-up": 2.81}, {"member": "O-ended RuO₂(100)", "note": "Its cell has 79 Å², with an electrode strained by up to 4%. The film is reconstructed at both faces, which can move a barrier by several tenths of an eV. It has doubts on a distorted electrode and spin.", "HSE06's edges on r²SCAN+rVV10's line-up": 2.65}, {"member": "RuAl(110)", "note": "Its cell has 79 Å², with an electrode strained by up to 3%. The film is reconstructed at the face that the polarisation points towards, which can move a barrier by several tenths of an eV. It has doubts on a band edge that may pin a lower method.", "HSE06's edges on r²SCAN+rVV10's line-up": 1.92}, {"member": "Si-ended CoSi₂(001)", "note": "Its cell has 26 Å², with an electrode strained by up to 5%. The film is reconstructed at the face that the polarisation points towards, which can move a barrier by several tenths of an eV. It has doubts on a barrier that electrons in the film probably pin.", "HSE06's edges on r²SCAN+rVV10's line-up": 1.92}, {"member": "Ta-ended TaN(111)", "note": "Its cell has 79 Å², with an electrode strained by up to 3%. The film is reconstructed at the face that the polarisation points towards, which can move a barrier by several tenths of an eV. It has doubts on a distorted electrode.", "HSE06's edges on r²SCAN+rVV10's line-up": 1.95}, {"member": "Ti-ended TiN(111)", "note": "Its cell has 79 Å², with an electrode strained by up to 1%. The film is reconstructed at the face that the polarisation points towards, which can move a barrier by several tenths of an eV. It has doubts on spin, carriers that may spill into the film in r²SCAN+rVV10 and a barrier that electrons in the film probably pin.", "HSE06's edges on r²SCAN+rVV10's line-up": 1.57}, {"member": "W(110)", "note": "Its cell has 79 Å², with an electrode strained by up to 2%. The film is reconstructed at the face that the polarisation points towards, which can move a barrier by several tenths of an eV.", "HSE06's edges on r²SCAN+rVV10's line-up": 1.87}]}, {"quantity": "the electron barrier at the top electrode, with the polarisation pointing away from it, in eV", "methods_and_checks": ["Each is a shorted, periodic stack at 0 K, relaxed in r²SCAN+rVV10 in VASP from one domain, with interfaces that the learned potential PET-MAD proposed. The other methods are single points on that structure. The electrodes are strained onto the film, by amounts and in cells that can differ between members. An alloy is one ordered arrangement. A stack with an electrode of pure Fe, Co or Ni has collinear spin, and any other has no spin, even if it's magnetic. A barrier is the distance from the Fermi level to the film's band edge, extrapolated to its outermost cations along the straight line of the electrostatic potential at its middle's atoms, whose slope is the field. In a polar (001) fluorite that line is fitted with a tail from each face, which falls to 31% a plane, so its field is the one that the middle would have without the faces' distortions. These ideal interfaces miss our marks against measured ones, which are rough, oxidised and full of defects. Our 52 barriers with HSE06's edges are a mean of 0.6 eV (28%) off, counting three that we couldn't calculate as wholly wrong, and their changes between electrodes 0.47 eV (94%), with 71% of signs right. In GaN the Fermi level always came out too near the valence band, by up to 1.2 eV. In our own tests, HSE06 in the whole stack differed from its edges alone by a mean of 0.15 eV, and by up to 0.7 (25%). An electrode twice as thick moved two stacks' barriers by up to 0.07 eV (3%), and Quantum ESPRESSO matched VASP's PBEsol barriers to a mean of 0.01 eV (under 1%). Faces of nearly the same energy can have very different barriers, and the search can miss a lower one. Between HfO₂, Hf₀.₅Zr₀.₅O₂ and ZrO₂ on one electrode, beyond the usual shift between those films, 30% of the barriers differed by over 0.25 eV (14% of their mean), and the worst by 2.5 eV, which can reverse the change on switching. So such a difference may come from the face that was found, and not from the film or electrode."], "members": [{"member": "Mo(110)", "note": "Its cell has 79 Å², with an electrode strained by up to 3%. The film is reconstructed at the face that the polarisation points towards, which can move a barrier by several tenths of an eV.", "r²SCAN+rVV10": 1.33, "PBEsol": 1.11, "LDA": 1.05, "RPBE": 1.17, "TASK": 1.61}, {"member": "N-ended TiN(111)", "note": "Its cell has 79 Å², with an electrode strained by up to 1%. The film is reconstructed at the face that the polarisation points towards, which can move a barrier by several tenths of an eV. It has doubts on a distorted electrode.", "r²SCAN+rVV10": 2.25, "PBEsol": 2.03, "LDA": 1.98, "RPBE": 2.06, "TASK": 2.63}, {"member": "O-ended IrO₂(100)", "note": "Its cell has 79 Å², with an electrode strained by up to 5%. Polarised upwards: Its middle stays polar on the whole, but some of its inner layers became tetragonal or distorted. The film is reconstructed at both faces, which can move a barrier by several tenths of an eV. It has doubts on a distorted electrode.", "r²SCAN+rVV10": 2.38, "PBEsol": 2.03, "LDA": 1.97, "RPBE": 2.11, "TASK": 2.83}, {"member": "O-ended RuO₂(100)", "note": "Its cell has 79 Å², with an electrode strained by up to 4%. The film is reconstructed at both faces, which can move a barrier by several tenths of an eV. It has doubts on a distorted electrode and spin.", "r²SCAN+rVV10": 2.23, "PBEsol": 1.9, "LDA": 1.86, "RPBE": 1.98, "TASK": 2.6}, {"member": "RuAl(110)", "note": "Its cell has 79 Å², with an electrode strained by up to 3%. The film is reconstructed at the face that the polarisation points towards, which can move a barrier by several tenths of an eV. It has doubts on a band edge that may pin a lower method.", "r²SCAN+rVV10": 1.5, "PBEsol": 1.25, "LDA": 1.18, "RPBE": 1.32, "TASK": 1.85}, {"member": "Si-ended CoSi₂(001)", "note": "Its cell has 26 Å², with an electrode strained by up to 5%. The film is reconstructed at the face that the polarisation points towards, which can move a barrier by several tenths of an eV. It has doubts on a barrier that electrons in the film probably pin.", "r²SCAN+rVV10": 1.49, "PBEsol": 1.26, "LDA": 1.18, "RPBE": 1.33, "TASK": 1.85}, {"member": "Ta-ended TaN(111)", "note": "Its cell has 79 Å², with an electrode strained by up to 3%. The film is reconstructed at the face that the polarisation points towards, which can move a barrier by several tenths of an eV. It has doubts on a distorted electrode.", "r²SCAN+rVV10": 1.53, "PBEsol": 1.27, "LDA": 1.21, "RPBE": 1.34, "TASK": 1.86}, {"member": "Ti-ended TiN(111)", "note": "Its cell has 79 Å², with an electrode strained by up to 1%. The film is reconstructed at the face that the polarisation points towards, which can move a barrier by several tenths of an eV. It has doubts on spin, carriers that may spill into the film in r²SCAN+rVV10 and a barrier that electrons in the film probably pin.", "r²SCAN+rVV10": 1.14, "PBEsol": 0.96, "LDA": 0.91, "RPBE": 1.0, "TASK": 1.39}, {"member": "W(110)", "note": "Its cell has 79 Å², with an electrode strained by up to 2%. The film is reconstructed at the face that the polarisation points towards, which can move a barrier by several tenths of an eV.", "r²SCAN+rVV10": 1.44, "PBEsol": 1.2, "LDA": 1.13, "RPBE": 1.27, "TASK": 1.76}], "agreement": {"margin": 0.05, "all methods": {"on_each_member's_sign": {"agree": 9, "disagree": 0}, "on_each_pair's_order": {"agree": 29, "disagree": 0, "too_close_to_tell": 7}}, "PBEsol against r²SCAN+rVV10": {"on_each_member's_sign": {"agree": 9, "disagree": 0}, "on_each_pair's_order": {"agree": 29, "disagree": 0, "too_close_to_tell": 7}, "mean_difference": -0.253, "mean_absolute_difference_as_percent_of_the_mean_size": 14.9, "mean_absolute_difference_in_changes_between_members_as_percent_of_their_mean_size": 11.9}, "LDA against r²SCAN+rVV10": {"on_each_member's_sign": {"agree": 9, "disagree": 0}, "on_each_pair's_order": {"agree": 29, "disagree": 0, "too_close_to_tell": 7}, "mean_difference": -0.313, "mean_absolute_difference_as_percent_of_the_mean_size": 18.4, "mean_absolute_difference_in_changes_between_members_as_percent_of_their_mean_size": 11.9}, "RPBE against r²SCAN+rVV10": {"on_each_member's_sign": {"agree": 9, "disagree": 0}, "on_each_pair's_order": {"agree": 29, "disagree": 0, "too_close_to_tell": 7}, "mean_difference": -0.19, "mean_absolute_difference_as_percent_of_the_mean_size": 11.2, "mean_absolute_difference_in_changes_between_members_as_percent_of_their_mean_size": 9.3}, "TASK against r²SCAN+rVV10": {"on_each_member's_sign": {"agree": 9, "disagree": 0}, "on_each_pair's_order": {"agree": 31, "disagree": 0, "too_close_to_tell": 5}, "mean_difference": 0.343, "mean_absolute_difference_as_percent_of_the_mean_size": 20.2, "mean_absolute_difference_in_changes_between_members_as_percent_of_their_mean_size": 13.2}}}, {"quantity": "the upward polarisation in the film's middle, as a share of the bulk's at the same strain, after relaxing from the upward state", "methods_and_checks": ["Each is a shorted, periodic stack at 0 K, relaxed in r²SCAN+rVV10 in VASP from one domain, with interfaces that the learned potential PET-MAD proposed. The other methods are single points on that structure. The electrodes are strained onto the film, by amounts and in cells that can differ between members. An alloy is one ordered arrangement. A stack with an electrode of pure Fe, Co or Ni has collinear spin, and any other has no spin, even if it's magnetic. The barriers' changes on switching also miss our mark. Eight are a mean of 0.7 eV (130%) from measured ones, which is worse than guessing no change. SrRuO₃'s screening length on BaTiO₃ is 2.1 and 3.4 times two measured ones. An electrode twice as thick moved two stacks' changes by 0.05 eV (14 and 10%). Faces of nearly the same energy can have very different barriers, and the search can miss a lower one. Between HfO₂, Hf₀.₅Zr₀.₅O₂ and ZrO₂ on one electrode, beyond the usual shift between those films, 30% of the barriers differed by over 0.25 eV (14% of their mean), and the worst by 2.5 eV, which can reverse the change on switching. So such a difference may come from the face that was found, and not from the film or electrode."], "members": [{"member": "Mo(110)", "note": "Its cell has 79 Å², with an electrode strained by up to 3%. The film is reconstructed at the face that the polarisation points towards, which can move a barrier by several tenths of an eV.", "r²SCAN+rVV10": 0.79}, {"member": "N-ended TiN(111)", "note": "Its cell has 79 Å², with an electrode strained by up to 1%. The film is reconstructed at the face that the polarisation points towards, which can move a barrier by several tenths of an eV. It has doubts on a distorted electrode.", "r²SCAN+rVV10": 0.82}, {"member": "O-ended IrO₂(100)", "note": "Its cell has 79 Å², with an electrode strained by up to 5%. Polarised upwards: Its middle stays polar on the whole, but some of its inner layers became tetragonal or distorted. The film is reconstructed at both faces, which can move a barrier by several tenths of an eV. It has doubts on a distorted electrode.", "r²SCAN+rVV10": 0.5}, {"member": "O-ended RuO₂(100)", "note": "Its cell has 79 Å², with an electrode strained by up to 4%. The film is reconstructed at both faces, which can move a barrier by several tenths of an eV. It has doubts on a distorted electrode and spin.", "r²SCAN+rVV10": 0.77}, {"member": "RuAl(110)", "note": "Its cell has 79 Å², with an electrode strained by up to 3%. The film is reconstructed at the face that the polarisation points towards, which can move a barrier by several tenths of an eV. It has doubts on a band edge that may pin a lower method.", "r²SCAN+rVV10": 0.78}, {"member": "Si-ended CoSi₂(001)", "note": "Its cell has 26 Å², with an electrode strained by up to 5%. The film is reconstructed at the face that the polarisation points towards, which can move a barrier by several tenths of an eV. It has doubts on a barrier that electrons in the film probably pin.", "r²SCAN+rVV10": 0.82}, {"member": "Ta-ended TaN(111)", "note": "Its cell has 79 Å², with an electrode strained by up to 3%. The film is reconstructed at the face that the polarisation points towards, which can move a barrier by several tenths of an eV. It has doubts on a distorted electrode.", "r²SCAN+rVV10": 0.89}, {"member": "Ti-ended TiN(111)", "note": "Its cell has 79 Å², with an electrode strained by up to 1%. The film is reconstructed at the face that the polarisation points towards, which can move a barrier by several tenths of an eV. It has doubts on spin, carriers that may spill into the film in r²SCAN+rVV10 and a barrier that electrons in the film probably pin.", "r²SCAN+rVV10": 0.86}, {"member": "W(110)", "note": "Its cell has 79 Å², with an electrode strained by up to 2%. The film is reconstructed at the face that the polarisation points towards, which can move a barrier by several tenths of an eV.", "r²SCAN+rVV10": 0.81}]}, {"quantity": "the downward polarisation in the film's middle, as a share of the bulk's at the same strain, after relaxing from the downward state", "methods_and_checks": ["Each is a shorted, periodic stack at 0 K, relaxed in r²SCAN+rVV10 in VASP from one domain, with interfaces that the learned potential PET-MAD proposed. The other methods are single points on that structure. The electrodes are strained onto the film, by amounts and in cells that can differ between members. An alloy is one ordered arrangement. A stack with an electrode of pure Fe, Co or Ni has collinear spin, and any other has no spin, even if it's magnetic. The barriers' changes on switching also miss our mark. Eight are a mean of 0.7 eV (130%) from measured ones, which is worse than guessing no change. SrRuO₃'s screening length on BaTiO₃ is 2.1 and 3.4 times two measured ones. An electrode twice as thick moved two stacks' changes by 0.05 eV (14 and 10%). Faces of nearly the same energy can have very different barriers, and the search can miss a lower one. Between HfO₂, Hf₀.₅Zr₀.₅O₂ and ZrO₂ on one electrode, beyond the usual shift between those films, 30% of the barriers differed by over 0.25 eV (14% of their mean), and the worst by 2.5 eV, which can reverse the change on switching. So such a difference may come from the face that was found, and not from the film or electrode."], "members": [{"member": "Mo(110)", "note": "Its cell has 79 Å², with an electrode strained by up to 3%. The film is reconstructed at the face that the polarisation points towards, which can move a barrier by several tenths of an eV.", "r²SCAN+rVV10": 1.04}, {"member": "N-ended TiN(111)", "note": "Its cell has 79 Å², with an electrode strained by up to 1%. The film is reconstructed at the face that the polarisation points towards, which can move a barrier by several tenths of an eV. It has doubts on a distorted electrode.", "r²SCAN+rVV10": 1.34}, {"member": "O-ended IrO₂(100)", "note": "Its cell has 79 Å², with an electrode strained by up to 5%. Polarised upwards: Its middle stays polar on the whole, but some of its inner layers became tetragonal or distorted. The film is reconstructed at both faces, which can move a barrier by several tenths of an eV. It has doubts on a distorted electrode.", "r²SCAN+rVV10": 0.83}, {"member": "O-ended RuO₂(100)", "note": "Its cell has 79 Å², with an electrode strained by up to 4%. The film is reconstructed at both faces, which can move a barrier by several tenths of an eV. It has doubts on a distorted electrode and spin.", "r²SCAN+rVV10": 0.94}, {"member": "RuAl(110)", "note": "Its cell has 79 Å², with an electrode strained by up to 3%. The film is reconstructed at the face that the polarisation points towards, which can move a barrier by several tenths of an eV. It has doubts on a band edge that may pin a lower method.", "r²SCAN+rVV10": 1.03}, {"member": "Si-ended CoSi₂(001)", "note": "Its cell has 26 Å², with an electrode strained by up to 5%. The film is reconstructed at the face that the polarisation points towards, which can move a barrier by several tenths of an eV. It has doubts on a barrier that electrons in the film probably pin.", "r²SCAN+rVV10": 1.01}, {"member": "Ta-ended TaN(111)", "note": "Its cell has 79 Å², with an electrode strained by up to 3%. The film is reconstructed at the face that the polarisation points towards, which can move a barrier by several tenths of an eV. It has doubts on a distorted electrode.", "r²SCAN+rVV10": 1.05}, {"member": "Ti-ended TiN(111)", "note": "Its cell has 79 Å², with an electrode strained by up to 1%. The film is reconstructed at the face that the polarisation points towards, which can move a barrier by several tenths of an eV. It has doubts on spin, carriers that may spill into the film in r²SCAN+rVV10 and a barrier that electrons in the film probably pin.", "r²SCAN+rVV10": 0.86}, {"member": "W(110)", "note": "Its cell has 79 Å², with an electrode strained by up to 2%. The film is reconstructed at the face that the polarisation points towards, which can move a barrier by several tenths of an eV.", "r²SCAN+rVV10": 1.1}]}, {"quantity": "the top electrode's electron barrier with the polarisation pointing away from it, less that with it pointing towards it, in eV", "methods_and_checks": ["Each is a shorted, periodic stack at 0 K, relaxed in r²SCAN+rVV10 in VASP from one domain, with interfaces that the learned potential PET-MAD proposed. The other methods are single points on that structure. The electrodes are strained onto the film, by amounts and in cells that can differ between members. An alloy is one ordered arrangement. A stack with an electrode of pure Fe, Co or Ni has collinear spin, and any other has no spin, even if it's magnetic. A barrier is the distance from the Fermi level to the film's band edge, extrapolated to its outermost cations along the straight line of the electrostatic potential at its middle's atoms, whose slope is the field. In a polar (001) fluorite that line is fitted with a tail from each face, which falls to 31% a plane, so its field is the one that the middle would have without the faces' distortions. A cubic electrode on a perovskite starts from one registry in both polarities, and otherwise each polarity has its own lowest interfaces. A change in their bonding can outweigh the imperfect screening, and reverse the sign. The barriers' changes on switching also miss our mark. Eight are a mean of 0.7 eV (130%) from measured ones, which is worse than guessing no change. SrRuO₃'s screening length on BaTiO₃ is 2.1 and 3.4 times two measured ones. An electrode twice as thick moved two stacks' changes by 0.05 eV (14 and 10%). Faces of nearly the same energy can have very different barriers, and the search can miss a lower one. Between HfO₂, Hf₀.₅Zr₀.₅O₂ and ZrO₂ on one electrode, beyond the usual shift between those films, 30% of the barriers differed by over 0.25 eV (14% of their mean), and the worst by 2.5 eV, which can reverse the change on switching. So such a difference may come from the face that was found, and not from the film or electrode."], "members": [{"member": "Mo(110)", "note": "Its cell has 79 Å², with an electrode strained by up to 3%. The film is reconstructed at the face that the polarisation points towards, which can move a barrier by several tenths of an eV.", "r²SCAN+rVV10": 0.87, "PBEsol": 0.73, "LDA": 0.7, "RPBE": 0.77, "TASK": 1.06}, {"member": "N-ended TiN(111)", "note": "Its cell has 79 Å², with an electrode strained by up to 1%. The film is reconstructed at the face that the polarisation points towards, which can move a barrier by several tenths of an eV. It has doubts on a distorted electrode.", "r²SCAN+rVV10": 1.69, "PBEsol": 1.53, "LDA": 1.51, "RPBE": 1.54, "TASK": 1.89}, {"member": "O-ended RuO₂(100)", "note": "Its cell has 79 Å², with an electrode strained by up to 4%. The film is reconstructed at both faces, which can move a barrier by several tenths of an eV. It has doubts on a distorted electrode and spin.", "r²SCAN+rVV10": -0.14, "PBEsol": -0.14, "LDA": -0.14, "RPBE": -0.17, "TASK": -0.18}, {"member": "RuAl(110)", "note": "Its cell has 79 Å², with an electrode strained by up to 3%. The film is reconstructed at the face that the polarisation points towards, which can move a barrier by several tenths of an eV. It has doubts on a band edge that may pin a lower method.", "r²SCAN+rVV10": 1.16, "PBEsol": 0.98, "LDA": 0.93, "RPBE": 1.03, "TASK": 1.38}, {"member": "Si-ended CoSi₂(001)", "note": "Its cell has 26 Å², with an electrode strained by up to 5%. The film is reconstructed at the face that the polarisation points towards, which can move a barrier by several tenths of an eV. It has doubts on a barrier that electrons in the film probably pin.", "r²SCAN+rVV10": 1.08, "PBEsol": 0.87, "LDA": 0.82, "RPBE": 0.94, "TASK": 1.41}, {"member": "Ta-ended TaN(111)", "note": "Its cell has 79 Å², with an electrode strained by up to 3%. The film is reconstructed at the face that the polarisation points towards, which can move a barrier by several tenths of an eV. It has doubts on a distorted electrode.", "r²SCAN+rVV10": 1.03, "PBEsol": 0.84, "LDA": 0.81, "RPBE": 0.9, "TASK": 1.26}, {"member": "Ti-ended TiN(111)", "note": "Its cell has 79 Å², with an electrode strained by up to 1%. The film is reconstructed at the face that the polarisation points towards, which can move a barrier by several tenths of an eV. It has doubts on spin, carriers that may spill into the film in r²SCAN+rVV10 and a barrier that electrons in the film probably pin.", "r²SCAN+rVV10": 1.03, "PBEsol": 0.81, "LDA": 0.75, "RPBE": 0.9, "TASK": 1.44}, {"member": "W(110)", "note": "Its cell has 79 Å², with an electrode strained by up to 2%. The film is reconstructed at the face that the polarisation points towards, which can move a barrier by several tenths of an eV.", "r²SCAN+rVV10": 0.95, "PBEsol": 0.79, "LDA": 0.77, "RPBE": 0.84, "TASK": 1.14}], "agreement": {"margin": 0.05, "all methods": {"on_each_member's_sign": {"agree": 8, "disagree": 0}, "on_each_pair's_order": {"agree": 19, "disagree": 2, "too_close_to_tell": 7}}, "PBEsol against r²SCAN+rVV10": {"on_each_member's_sign": {"agree": 8, "disagree": 0}, "on_each_pair's_order": {"agree": 23, "disagree": 0, "too_close_to_tell": 5}, "mean_difference": -0.157, "mean_absolute_difference_as_percent_of_the_mean_size": 15.8, "mean_absolute_difference_in_changes_between_members_as_percent_of_their_mean_size": 13.7}, "LDA against r²SCAN+rVV10": {"on_each_member's_sign": {"agree": 8, "disagree": 0}, "on_each_pair's_order": {"agree": 21, "disagree": 0, "too_close_to_tell": 7}, "mean_difference": -0.19, "mean_absolute_difference_as_percent_of_the_mean_size": 19.1, "mean_absolute_difference_in_changes_between_members_as_percent_of_their_mean_size": 17.7}, "RPBE against r²SCAN+rVV10": {"on_each_member's_sign": {"agree": 8, "disagree": 0}, "on_each_pair's_order": {"agree": 25, "disagree": 0, "too_close_to_tell": 3}, "mean_difference": -0.115, "mean_absolute_difference_as_percent_of_the_mean_size": 11.6, "mean_absolute_difference_in_changes_between_members_as_percent_of_their_mean_size": 7.5}, "TASK against r²SCAN+rVV10": {"on_each_member's_sign": {"agree": 8, "disagree": 0}, "on_each_pair's_order": {"agree": 23, "disagree": 1, "too_close_to_tell": 4}, "mean_difference": 0.216, "mean_absolute_difference_as_percent_of_the_mean_size": 22.8, "mean_absolute_difference_in_changes_between_members_as_percent_of_their_mean_size": 27.2}}}, {"quantity": "the top electrode's effective screening length, in Å", "methods_and_checks": ["Each is a shorted, periodic stack at 0 K, relaxed in r²SCAN+rVV10 in VASP from one domain, with interfaces that the learned potential PET-MAD proposed. The other methods are single points on that structure. The electrodes are strained onto the film, by amounts and in cells that can differ between members. An alloy is one ordered arrangement. A stack with an electrode of pure Fe, Co or Ni has collinear spin, and any other has no spin, even if it's magnetic. A barrier is the distance from the Fermi level to the film's band edge, extrapolated to its outermost cations along the straight line of the electrostatic potential at its middle's atoms, whose slope is the field. In a polar (001) fluorite that line is fitted with a tail from each face, which falls to 31% a plane, so its field is the one that the middle would have without the faces' distortions. The effective screening length is ε₀ times the barrier's change on switching, over the displacement field's. A cubic electrode on a perovskite starts from one registry in both polarities, and otherwise each polarity has its own lowest interfaces. A change in their bonding can outweigh the imperfect screening, and reverse the sign. The barriers' changes on switching also miss our mark. Eight are a mean of 0.7 eV (130%) from measured ones, which is worse than guessing no change. SrRuO₃'s screening length on BaTiO₃ is 2.1 and 3.4 times two measured ones. An electrode twice as thick moved two stacks' changes by 0.05 eV (14 and 10%). Faces of nearly the same energy can have very different barriers, and the search can miss a lower one. Between HfO₂, Hf₀.₅Zr₀.₅O₂ and ZrO₂ on one electrode, beyond the usual shift between those films, 30% of the barriers differed by over 0.25 eV (14% of their mean), and the worst by 2.5 eV, which can reverse the change on switching. So such a difference may come from the face that was found, and not from the film or electrode."], "members": [{"member": "Mo(110)", "note": "Its cell has 79 Å², with an electrode strained by up to 3%. The film is reconstructed at the face that the polarisation points towards, which can move a barrier by several tenths of an eV.", "r²SCAN+rVV10": 0.079}, {"member": "N-ended TiN(111)", "note": "Its cell has 79 Å², with an electrode strained by up to 1%. The film is reconstructed at the face that the polarisation points towards, which can move a barrier by several tenths of an eV. It has doubts on a distorted electrode.", "r²SCAN+rVV10": 0.123}, {"member": "O-ended RuO₂(100)", "note": "Its cell has 79 Å², with an electrode strained by up to 4%. The film is reconstructed at both faces, which can move a barrier by several tenths of an eV. It has doubts on a distorted electrode and spin.", "r²SCAN+rVV10": -0.013}, {"member": "RuAl(110)", "note": "Its cell has 79 Å², with an electrode strained by up to 3%. The film is reconstructed at the face that the polarisation points towards, which can move a barrier by several tenths of an eV. It has doubts on a band edge that may pin a lower method.", "r²SCAN+rVV10": 0.105}, {"member": "Si-ended CoSi₂(001)", "note": "Its cell has 26 Å², with an electrode strained by up to 5%. The film is reconstructed at the face that the polarisation points towards, which can move a barrier by several tenths of an eV. It has doubts on a barrier that electrons in the film probably pin.", "r²SCAN+rVV10": 0.097}, {"member": "Ta-ended TaN(111)", "note": "Its cell has 79 Å², with an electrode strained by up to 3%. The film is reconstructed at the face that the polarisation points towards, which can move a barrier by several tenths of an eV. It has doubts on a distorted electrode.", "r²SCAN+rVV10": 0.086}, {"member": "Ti-ended TiN(111)", "note": "Its cell has 79 Å², with an electrode strained by up to 1%. The film is reconstructed at the face that the polarisation points towards, which can move a barrier by several tenths of an eV. It has doubts on spin, carriers that may spill into the film in r²SCAN+rVV10 and a barrier that electrons in the film probably pin.", "r²SCAN+rVV10": 0.1}, {"member": "W(110)", "note": "Its cell has 79 Å², with an electrode strained by up to 2%. The film is reconstructed at the face that the polarisation points towards, which can move a barrier by several tenths of an eV.", "r²SCAN+rVV10": 0.081}]}, {"quantity": "the built-in voltage, as the top's electron barrier less the bottom's at no displacement field, in V", "methods_and_checks": ["Each is a shorted, periodic stack at 0 K, relaxed in r²SCAN+rVV10 in VASP from one domain, with interfaces that the learned potential PET-MAD proposed. The other methods are single points on that structure. The electrodes are strained onto the film, by amounts and in cells that can differ between members. An alloy is one ordered arrangement. A stack with an electrode of pure Fe, Co or Ni has collinear spin, and any other has no spin, even if it's magnetic. A barrier is the distance from the Fermi level to the film's band edge, extrapolated to its outermost cations along the straight line of the electrostatic potential at its middle's atoms, whose slope is the field. In a polar (001) fluorite that line is fitted with a tail from each face, which falls to 31% a plane, so its field is the one that the middle would have without the faces' distortions. The four built-in voltages that we checked against measurements were a mean of 1.3 V (about 190%) off, and two had the wrong sign. Faces of nearly the same energy can have very different barriers, and the search can miss a lower one. Between HfO₂, Hf₀.₅Zr₀.₅O₂ and ZrO₂ on one electrode, beyond the usual shift between those films, 30% of the barriers differed by over 0.25 eV (14% of their mean), and the worst by 2.5 eV, which can reverse the change on switching. So such a difference may come from the face that was found, and not from the film or electrode."], "members": [{"member": "Mo(110)", "note": "Its cell has 79 Å², with an electrode strained by up to 3%. The film is reconstructed at the face that the polarisation points towards, which can move a barrier by several tenths of an eV.", "r²SCAN+rVV10": -0.69, "PBEsol": -0.6, "LDA": -0.58, "RPBE": -0.62, "TASK": -0.82}, {"member": "N-ended TiN(111)", "note": "Its cell has 79 Å², with an electrode strained by up to 1%. The film is reconstructed at the face that the polarisation points towards, which can move a barrier by several tenths of an eV. It has doubts on a distorted electrode.", "r²SCAN+rVV10": -1.33, "PBEsol": -1.2, "LDA": -1.19, "RPBE": -1.19, "TASK": -1.44}, {"member": "O-ended RuO₂(100)", "note": "Its cell has 79 Å², with an electrode strained by up to 4%. The film is reconstructed at both faces, which can move a barrier by several tenths of an eV. It has doubts on a distorted electrode and spin.", "PBEsol": -0.38, "LDA": -0.38, "RPBE": -0.41, "TASK": -0.58}, {"member": "RuAl(110)", "note": "Its cell has 79 Å², with an electrode strained by up to 3%. The film is reconstructed at the face that the polarisation points towards, which can move a barrier by several tenths of an eV. It has doubts on a band edge that may pin a lower method.", "r²SCAN+rVV10": -0.74, "PBEsol": -0.66, "LDA": -0.64, "RPBE": -0.68, "TASK": -0.85}, {"member": "Si-ended CoSi₂(001)", "note": "Its cell has 26 Å², with an electrode strained by up to 5%. The film is reconstructed at the face that the polarisation points towards, which can move a barrier by several tenths of an eV. It has doubts on a barrier that electrons in the film probably pin.", "r²SCAN+rVV10": -0.54, "PBEsol": -0.44, "LDA": -0.41, "RPBE": -0.47, "TASK": -0.71}, {"member": "Ta-ended TaN(111)", "note": "Its cell has 79 Å², with an electrode strained by up to 3%. The film is reconstructed at the face that the polarisation points towards, which can move a barrier by several tenths of an eV. It has doubts on a distorted electrode."}, {"member": "Ti-ended TiN(111)", "note": "Its cell has 79 Å², with an electrode strained by up to 1%. The film is reconstructed at the face that the polarisation points towards, which can move a barrier by several tenths of an eV. It has doubts on spin, carriers that may spill into the film in r²SCAN+rVV10 and a barrier that electrons in the film probably pin.", "r²SCAN+rVV10": -0.01, "PBEsol": 0.03, "LDA": 0.03, "RPBE": 0.0, "TASK": -0.13}, {"member": "W(110)", "note": "Its cell has 79 Å², with an electrode strained by up to 2%. The film is reconstructed at the face that the polarisation points towards, which can move a barrier by several tenths of an eV.", "r²SCAN+rVV10": -0.76, "PBEsol": -0.67, "LDA": -0.66, "RPBE": -0.69, "TASK": -0.88}]}, {"quantity": "the energy polarised upwards less downwards, in J/m²", "methods_and_checks": ["Each is a shorted, periodic stack at 0 K, relaxed in r²SCAN+rVV10 in VASP from one domain, with interfaces that the learned potential PET-MAD proposed. The other methods are single points on that structure. The electrodes are strained onto the film, by amounts and in cells that can differ between members. An alloy is one ordered arrangement. A stack with an electrode of pure Fe, Co or Ni has collinear spin, and any other has no spin, even if it's magnetic. These energies have no measured values to be checked against. Faces of nearly the same energy can have very different barriers, and the search can miss a lower one. Between HfO₂, Hf₀.₅Zr₀.₅O₂ and ZrO₂ on one electrode, beyond the usual shift between those films, 30% of the barriers differed by over 0.25 eV (14% of their mean), and the worst by 2.5 eV, which can reverse the change on switching. So such a difference may come from the face that was found, and not from the film or electrode."], "members": [{"member": "Mo(110)", "note": "Its cell has 79 Å², with an electrode strained by up to 3%. The film is reconstructed at the face that the polarisation points towards, which can move a barrier by several tenths of an eV.", "r²SCAN+rVV10": 0.31, "PBEsol": 0.25, "LDA": 0.2}, {"member": "N-ended TiN(111)", "note": "Its cell has 79 Å², with an electrode strained by up to 1%. The film is reconstructed at the face that the polarisation points towards, which can move a barrier by several tenths of an eV. It has doubts on a distorted electrode.", "r²SCAN+rVV10": 1.72, "PBEsol": 1.57, "LDA": 1.87, "RPBE": 0.65}, {"member": "O-ended RuO₂(100)", "note": "Its cell has 79 Å², with an electrode strained by up to 4%. The film is reconstructed at both faces, which can move a barrier by several tenths of an eV. It has doubts on a distorted electrode and spin.", "r²SCAN+rVV10": 0.37, "PBEsol": 0.27, "LDA": 0.29, "RPBE": 0.34}, {"member": "RuAl(110)", "note": "Its cell has 79 Å², with an electrode strained by up to 3%. The film is reconstructed at the face that the polarisation points towards, which can move a barrier by several tenths of an eV. It has doubts on a band edge that may pin a lower method.", "r²SCAN+rVV10": 0.46, "PBEsol": 0.42, "RPBE": 0.44}, {"member": "Si-ended CoSi₂(001)", "note": "Its cell has 26 Å², with an electrode strained by up to 5%. The film is reconstructed at the face that the polarisation points towards, which can move a barrier by several tenths of an eV. It has doubts on a barrier that electrons in the film probably pin.", "r²SCAN+rVV10": 0.93, "PBEsol": 0.86, "LDA": 0.87, "RPBE": 0.76}, {"member": "Ta-ended TaN(111)", "note": "Its cell has 79 Å², with an electrode strained by up to 3%. The film is reconstructed at the face that the polarisation points towards, which can move a barrier by several tenths of an eV. It has doubts on a distorted electrode.", "r²SCAN+rVV10": 0.1, "PBEsol": 0.14, "LDA": 0.13, "RPBE": 0.11}, {"member": "Ti-ended TiN(111)", "note": "Its cell has 79 Å², with an electrode strained by up to 1%. The film is reconstructed at the face that the polarisation points towards, which can move a barrier by several tenths of an eV. It has doubts on spin, carriers that may spill into the film in r²SCAN+rVV10 and a barrier that electrons in the film probably pin.", "r²SCAN+rVV10": -0.02, "PBEsol": 0.03, "LDA": 0.05, "RPBE": -0.02}, {"member": "W(110)", "note": "Its cell has 79 Å², with an electrode strained by up to 2%. The film is reconstructed at the face that the polarisation points towards, which can move a barrier by several tenths of an eV.", "r²SCAN+rVV10": 0.51, "PBEsol": 0.43, "LDA": 0.41, "RPBE": 0.5}]}, {"quantity": "the energy of the change, with the film polarised upwards, in eV for each atom or OH added, removed or replaced, against the gases' molecules", "methods_and_checks": ["Each is a shorted, periodic stack at 0 K, relaxed in r²SCAN+rVV10 in VASP from one domain, with interfaces that the learned potential PET-MAD proposed. The other methods are single points on that structure. The electrodes are strained onto the film, by amounts and in cells that can differ between members. An alloy is one ordered arrangement. A stack with an electrode of pure Fe, Co or Ni has collinear spin, and any other has no spin, even if it's magnetic. These energies have no measured values to be checked against. Faces of nearly the same energy can have very different barriers, and the search can miss a lower one. Between HfO₂, Hf₀.₅Zr₀.₅O₂ and ZrO₂ on one electrode, beyond the usual shift between those films, 30% of the barriers differed by over 0.25 eV (14% of their mean), and the worst by 2.5 eV, which can reverse the change on switching. So such a difference may come from the face that was found, and not from the film or electrode."], "members": [{"member": "Mo(110)", "note": "Its cell has 79 Å², with an electrode strained by up to 3%. The film is reconstructed at the face that the polarisation points towards, which can move a barrier by several tenths of an eV.", "r²SCAN+rVV10": 4.84, "PBEsol": 4.5, "LDA": 4.96, "RPBE": 3.97}, {"member": "N-ended TiN(111)", "note": "Its cell has 79 Å², with an electrode strained by up to 1%. The film is reconstructed at the face that the polarisation points towards, which can move a barrier by several tenths of an eV. It has doubts on a distorted electrode.", "r²SCAN+rVV10": 3.03, "PBEsol": 2.45, "LDA": 2.82, "RPBE": 2.05}, {"member": "O-ended RuO₂(100)", "note": "Its cell has 79 Å², with an electrode strained by up to 4%. The film is reconstructed at both faces, which can move a barrier by several tenths of an eV. It has doubts on a distorted electrode and spin.", "r²SCAN+rVV10": 3.06, "PBEsol": 2.96, "LDA": 3.44, "RPBE": 2.36}, {"member": "RuAl(110)", "note": "Its cell has 79 Å², with an electrode strained by up to 3%. The film is reconstructed at the face that the polarisation points towards, which can move a barrier by several tenths of an eV. It has doubts on a band edge that may pin a lower method.", "r²SCAN+rVV10": 4.3, "PBEsol": 3.95, "LDA": 4.41, "RPBE": 3.4}, {"member": "Si-ended CoSi₂(001)", "note": "Its cell has 26 Å², with an electrode strained by up to 5%. The film is reconstructed at the face that the polarisation points towards, which can move a barrier by several tenths of an eV. It has doubts on a barrier that electrons in the film probably pin.", "r²SCAN+rVV10": 4.78, "PBEsol": 4.42, "LDA": 4.9, "RPBE": 3.86}, {"member": "Ta-ended TaN(111)", "note": "Its cell has 79 Å², with an electrode strained by up to 3%. The film is reconstructed at the face that the polarisation points towards, which can move a barrier by several tenths of an eV. It has doubts on a distorted electrode.", "r²SCAN+rVV10": 5.24, "PBEsol": 4.85, "LDA": 5.3, "RPBE": 4.38}, {"member": "Ti-ended TiN(111)", "note": "Its cell has 79 Å², with an electrode strained by up to 1%. The film is reconstructed at the face that the polarisation points towards, which can move a barrier by several tenths of an eV. It has doubts on spin, carriers that may spill into the film in r²SCAN+rVV10 and a barrier that electrons in the film probably pin.", "r²SCAN+rVV10": 5.72, "PBEsol": 5.38, "LDA": 5.93, "RPBE": 4.74}, {"member": "W(110)", "note": "Its cell has 79 Å², with an electrode strained by up to 2%. The film is reconstructed at the face that the polarisation points towards, which can move a barrier by several tenths of an eV.", "r²SCAN+rVV10": 4.93, "PBEsol": 4.6, "LDA": 5.05, "RPBE": 4.06}], "agreement": {"margin": 0.05, "all methods": {"on_each_member's_sign": {"agree": 8, "disagree": 0}, "on_each_pair's_order": {"agree": 27, "disagree": 0, "too_close_to_tell": 1}}, "PBEsol against r²SCAN+rVV10": {"on_each_member's_sign": {"agree": 8, "disagree": 0}, "on_each_pair's_order": {"agree": 27, "disagree": 0, "too_close_to_tell": 1}, "mean_difference": -0.349, "mean_absolute_difference_as_percent_of_the_mean_size": 7.8, "mean_absolute_difference_in_changes_between_members_as_percent_of_their_mean_size": 11.8}, "LDA against r²SCAN+rVV10": {"on_each_member's_sign": {"agree": 8, "disagree": 0}, "on_each_pair's_order": {"agree": 27, "disagree": 0, "too_close_to_tell": 1}, "mean_difference": 0.114, "mean_absolute_difference_as_percent_of_the_mean_size": 3.7, "mean_absolute_difference_in_changes_between_members_as_percent_of_their_mean_size": 15.5}, "RPBE against r²SCAN+rVV10": {"on_each_member's_sign": {"agree": 8, "disagree": 0}, "on_each_pair's_order": {"agree": 27, "disagree": 0, "too_close_to_tell": 1}, "mean_difference": -0.885, "mean_absolute_difference_as_percent_of_the_mean_size": 19.7, "mean_absolute_difference_in_changes_between_members_as_percent_of_their_mean_size": 8.6}}}, {"quantity": "the energy of the change, with the film polarised downwards, in eV for each atom or OH added, removed or replaced, against the gases' molecules", "methods_and_checks": ["Each is a shorted, periodic stack at 0 K, relaxed in r²SCAN+rVV10 in VASP from one domain, with interfaces that the learned potential PET-MAD proposed. The other methods are single points on that structure. The electrodes are strained onto the film, by amounts and in cells that can differ between members. An alloy is one ordered arrangement. A stack with an electrode of pure Fe, Co or Ni has collinear spin, and any other has no spin, even if it's magnetic. These energies have no measured values to be checked against. Faces of nearly the same energy can have very different barriers, and the search can miss a lower one. Between HfO₂, Hf₀.₅Zr₀.₅O₂ and ZrO₂ on one electrode, beyond the usual shift between those films, 30% of the barriers differed by over 0.25 eV (14% of their mean), and the worst by 2.5 eV, which can reverse the change on switching. So such a difference may come from the face that was found, and not from the film or electrode."], "members": [{"member": "Mo(110)", "note": "Its cell has 79 Å², with an electrode strained by up to 3%. The film is reconstructed at the face that the polarisation points towards, which can move a barrier by several tenths of an eV.", "r²SCAN+rVV10": 4.58, "PBEsol": 4.3, "LDA": 4.79, "RPBE": 3.7}, {"member": "N-ended TiN(111)", "note": "Its cell has 79 Å², with an electrode strained by up to 1%. The film is reconstructed at the face that the polarisation points towards, which can move a barrier by several tenths of an eV. It has doubts on a distorted electrode.", "r²SCAN+rVV10": 1.62, "PBEsol": 1.16, "LDA": 1.28, "RPBE": 1.51}, {"member": "O-ended IrO₂(100)", "note": "Its cell has 79 Å², with an electrode strained by up to 5%. Polarised upwards: Its middle stays polar on the whole, but some of its inner layers became tetragonal or distorted. The film is reconstructed at both faces, which can move a barrier by several tenths of an eV. It has doubts on a distorted electrode.", "r²SCAN+rVV10": 3.13, "PBEsol": 3.0, "LDA": 3.43, "RPBE": 2.42}, {"member": "O-ended RuO₂(100)", "note": "Its cell has 79 Å², with an electrode strained by up to 4%. The film is reconstructed at both faces, which can move a barrier by several tenths of an eV. It has doubts on a distorted electrode and spin.", "r²SCAN+rVV10": 2.75, "PBEsol": 2.73, "LDA": 3.2, "RPBE": 2.08}, {"member": "RuAl(110)", "note": "Its cell has 79 Å², with an electrode strained by up to 3%. The film is reconstructed at the face that the polarisation points towards, which can move a barrier by several tenths of an eV. It has doubts on a band edge that may pin a lower method.", "r²SCAN+rVV10": 3.92, "PBEsol": 3.6, "LDA": 4.09, "RPBE": 3.04}, {"member": "Si-ended CoSi₂(001)", "note": "Its cell has 26 Å², with an electrode strained by up to 5%. The film is reconstructed at the face that the polarisation points towards, which can move a barrier by several tenths of an eV. It has doubts on a barrier that electrons in the film probably pin.", "r²SCAN+rVV10": 4.01, "PBEsol": 3.71, "LDA": 4.18, "RPBE": 3.23}, {"member": "Ta-ended TaN(111)", "note": "Its cell has 79 Å², with an electrode strained by up to 3%. The film is reconstructed at the face that the polarisation points towards, which can move a barrier by several tenths of an eV. It has doubts on a distorted electrode.", "r²SCAN+rVV10": 5.16, "PBEsol": 4.74, "LDA": 5.2, "RPBE": 4.29}, {"member": "Ti-ended TiN(111)", "note": "Its cell has 79 Å², with an electrode strained by up to 1%. The film is reconstructed at the face that the polarisation points towards, which can move a barrier by several tenths of an eV. It has doubts on spin, carriers that may spill into the film in r²SCAN+rVV10 and a barrier that electrons in the film probably pin.", "r²SCAN+rVV10": 5.74, "PBEsol": 5.35, "LDA": 5.88, "RPBE": 4.75}, {"member": "W(110)", "note": "Its cell has 79 Å², with an electrode strained by up to 2%. The film is reconstructed at the face that the polarisation points towards, which can move a barrier by several tenths of an eV.", "r²SCAN+rVV10": 4.51, "PBEsol": 4.24, "LDA": 4.71, "RPBE": 3.64}], "agreement": {"margin": 0.05, "all methods": {"on_each_member's_sign": {"agree": 9, "disagree": 0}, "on_each_pair's_order": {"agree": 36, "disagree": 0}}, "PBEsol against r²SCAN+rVV10": {"on_each_member's_sign": {"agree": 9, "disagree": 0}, "on_each_pair's_order": {"agree": 36, "disagree": 0}, "mean_difference": -0.288, "mean_absolute_difference_as_percent_of_the_mean_size": 7.3, "mean_absolute_difference_in_changes_between_members_as_percent_of_their_mean_size": 10.7}, "LDA against r²SCAN+rVV10": {"on_each_member's_sign": {"agree": 9, "disagree": 0}, "on_each_pair's_order": {"agree": 36, "disagree": 0}, "mean_difference": 0.149, "mean_absolute_difference_as_percent_of_the_mean_size": 5.7, "mean_absolute_difference_in_changes_between_members_as_percent_of_their_mean_size": 15.1}, "RPBE against r²SCAN+rVV10": {"on_each_member's_sign": {"agree": 9, "disagree": 0}, "on_each_pair's_order": {"agree": 36, "disagree": 0}, "mean_difference": -0.751, "mean_absolute_difference_as_percent_of_the_mean_size": 19.1, "mean_absolute_difference_in_changes_between_members_as_percent_of_their_mean_size": 16.8}}}]}